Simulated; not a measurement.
{"material": "amorphous Al₀.₆Si₀.₄O₀.₆₈N₀.₆₈ on 4H-SiC", "family": "amorphous insulators on GaN and silicon carbide", "design": {"channel": "4H-SiC", "host": "Al", "guest": "Si", "share": 0.4, "nitrogen": 0.5}, "what": "one periodic stack of amorphous Al₀.₆Si₀.₄O₀.₆₈N₀.₆₈ and 4H-SiC(0001), with two interfaces", "formula": "Al31C120H24N41O39Si141", "method": "Quenched from the melt with the learned potential PET-MAD, and partly relaxed in r²SCAN with the channel's inner planes held. The barriers use this stack's line-up, HSE06 edges for the channel, and dielectric-dependent PBE0 edges for the vibrating glass. The channel is two mirrored halves, whose backs are capped with hydrogen and face each other across a gap.", "check_against_measurements": {"summary": "Barriers for holes were compared with 18 photoemission values from three groups, mostly of simple oxides on GaN. A change of insulator within one group's values was 0.63 eV off, against 1.03 eV for predicting no change, but among the metal oxides alone it was hardly better than predicting no change. Barriers for electrons failed the same check (1.6 eV off, no better than no change), and oxynitrides, the interface's own dipole and the other properties are unchecked.", "properties": {"barrier for holes": {"bar": "missed, with an error in a change of 0.63 eV, where 0.5 was allowed and predicting no change gives 1.03", "least_change_taken_as_resolved": "0.65 eV"}}, "failed": {"barrier for electrons": "an error in a change of 1.63 eV, against a bar of 0.50 and 1.60 for predicting no change"}}, "known_limit": "Against 12 measured cases on GaN and SiC, ten of this method's conduction edges were within about 0.8 eV, as often high as low. MgO's was about 3 eV too low, and that of an oxide of Al and Ti 1.5 eV too high. So a change in the barrier for electrons between insulators was no better than predicting none.", "caveats": ["By our own rule, a cell is partly crystallised if its cations' strongest Bragg peak is over half a perfect crystal's. Glassy ones have 0.15 to 0.4 of it, and some lie between.", "The hybrid's gaps of these glasses can miss those of real films by about 2 eV either way. Silica's is 9.9 eV against a measured 8.9 (Afanas'ev and Stesmans, 2000), and MgO's barriers on GaN are 2.3 eV for holes and 0.1 for electrons, against a measured 1.2 and 2.8 (Supardan and colleagues, 2019)."], "against_photoemission": "This very pair wasn't compared. In the check's Al₂O₃ on 4H-SiC, the insulator's conduction edge over the channel's valence edge is 0.82 eV below one group's measured value, and the barrier for holes is 0.71 eV above one group's measured value. Nitrogen moves the valence edge, and this design may miss by another amount.", "quench_ps": 13.8, "partly_crystallised": false, "strongest_bragg_peak_of_the_cations": 0.311, "barriers_ev": {"electrons": 0.9, "holes": 1.482}, "r2scan_gap_at_one_k_point_ev": 2.085, "largest_force_left_ev_angstrom": 0.081, "structure_from_learned_potential": {"lattice_angstrom": [[9.228, 5.328, 0.0], [-9.228, 5.328, 0.0], [0.0, 0.0, 44.901]], "sites_fractional": [["Si", 1.0, 0.5017, 0.6098], ["Si", 0.1661, 0.8349, 0.6121], ["Si", 0.9978, 0.005, 0.6121], ["Si", 0.1744, 0.3362, 0.6099], ["Si", 0.3314, 0.6614, 0.612], ["Si", 0.3374, 0.171, 0.6116], ["Si", 0.5068, 0.5069, 0.6096], ["Si", 0.6681, 0.839, 0.609], ["Si", 0.5012, 0.999, 0.6117], ["Si", 0.6666, 0.3364, 0.6127], ["Si", 0.8406, 0.6714, 0.6101], ["Si", 0.8362, 0.1751, 0.6108], ["C", 0.1673, 0.6681, 0.5974], ["C", 0.336, 0.0023, 0.5978], ["C", 0.1686, 0.1668, 0.597], ["C", 0.3364, 0.5017, 0.5956], ["C", 0.4971, 0.8322, 0.5971], ["C", 0.5021, 0.3354, 0.5968], ["C", 0.6734, 0.6738, 0.5956], ["C", 0.8346, 0.0067, 0.5961], ["C", 0.6661, 0.1687, 0.5974], ["C", 0.8333, 0.501, 0.5963], ["C", 0.0032, 0.8395, 0.5969], ["C", 0.0054, 0.3372, 0.5967], ["Si", 0.1667, 0.6669, 0.5549], ["Si", 0.3339, 0.0006, 0.555], ["Si", 0.167, 0.1663, 0.5546], ["Si", 0.3336, 0.5003, 0.5541], ["Si", 0.499, 0.833, 0.5546], ["Si", 0.5005, 0.3332, 0.5547], ["Si", 0.6681, 0.6679, 0.5541], ["Si", 0.8338, 0.0013, 0.5543], ["Si", 0.6661, 0.1669, 0.5549], ["Si", 0.8327, 0.4999, 0.5544], ["Si", 0.0005, 0.8348, 0.5547], ["Si", 0.001, 0.3339, 0.5544], ["C", 0.1667, 0.5, 0.5404], ["C", 0.3333, 0.8333, 0.5404], ["C", 0.1667, 1.0, 0.5404], ["C", 0.3333, 0.3333, 0.5404], ["C", 0.5, 0.6667, 0.5404], ["C", 0.5, 0.1667, 0.5404], ["C", 0.6667, 0.5, 0.5404], ["C", 0.8333, 0.8333, 0.5404], ["C", 0.6667, 1.0, 0.5404], ["C", 0.8333, 0.3333, 0.5404], ["C", 0.0, 0.6667, 0.5404], ["C", 0.0, 0.1667, 0.5404], ["Si", 0.1667, 0.5, 0.4982], ["Si", 0.3333, 0.8333, 0.4982], ["Si", 0.1667, 1.0, 0.4982], ["Si", 0.3333, 0.3333, 0.4982], ["Si", 0.5, 0.6667, 0.4982], ["Si", 0.5, 0.1667, 0.4982], ["Si", 0.6667, 0.5, 0.4982], ["Si", 0.8333, 0.8333, 0.4982], ["Si", 0.6667, 1.0, 0.4982], ["Si", 0.8333, 0.3333, 0.4982], ["Si", 0.0, 0.6667, 0.4982], ["Si", 0.0, 0.1667, 0.4982], ["C", 0.1667, 0.6667, 0.4841], ["C", 0.3333, 0.0, 0.4841], ["C", 0.1667, 0.1667, 0.4841], ["C", 0.3333, 0.5, 0.4841], ["C", 0.5, 0.8333, 0.4841], ["C", 0.5, 0.3333, 0.4841], ["C", 0.6667, 0.6667, 0.4841], ["C", 0.8333, 0.0, 0.4841], ["C", 0.6667, 0.1667, 0.4841], ["C", 0.8333, 0.5, 0.4841], ["C", 0.0, 0.8333, 0.4841], ["C", 0.0, 0.3333, 0.4841], ["Si", 0.1667, 0.6667, 0.4421], ["Si", 0.3333, 0.0, 0.4421], ["Si", 0.1667, 0.1667, 0.4421], ["Si", 0.3333, 0.5, 0.4421], ["Si", 0.5, 0.8333, 0.4421], ["Si", 0.5, 0.3333, 0.4421], ["Si", 0.6667, 0.6667, 0.4421], ["Si", 0.8333, 0.0, 0.4421], ["Si", 0.6667, 0.1667, 0.4421], ["Si", 0.8333, 0.5, 0.4421], ["Si", 0.0, 0.8333, 0.4421], ["Si", 0.0, 0.3333, 0.4421], ["C", 1.0, 0.5, 0.4282], ["C", 0.1667, 0.8333, 0.4282], ["C", 0.0, 0.0, 0.4282], ["C", 0.1667, 0.3333, 0.4282], ["C", 0.3333, 0.6667, 0.4282], ["C", 0.3333, 0.1667, 0.4282], ["C", 0.5, 0.5, 0.4282], ["C", 0.6667, 0.8333, 0.4282], ["C", 0.5, 1.0, 0.4282], ["C", 0.6667, 0.3333, 0.4282], ["C", 0.8333, 0.6667, 0.4282], ["C", 0.8333, 0.1667, 0.4282], ["Si", 1.0, 0.5, 0.386], ["Si", 0.1667, 0.8333, 0.386], ["Si", 0.0, 0.0, 0.386], ["Si", 0.1667, 0.3333, 0.386], ["Si", 0.3333, 0.6667, 0.386], ["Si", 0.3333, 0.1667, 0.386], ["Si", 0.5, 0.5, 0.386], ["Si", 0.6667, 0.8333, 0.386], ["Si", 0.5, 1.0, 0.386], ["Si", 0.6667, 0.3333, 0.386], ["Si", 0.8333, 0.6667, 0.386], ["Si", 0.8333, 0.1667, 0.386], ["C", 0.1667, 0.6667, 0.372], ["C", 0.3333, 0.0, 0.372], ["C", 0.1667, 0.1667, 0.372], ["C", 0.3333, 0.5, 0.372], ["C", 0.5, 0.8333, 0.372], ["C", 0.5, 0.3333, 0.372], ["C", 0.6667, 0.6667, 0.372], ["C", 0.8333, 0.0, 0.372], ["C", 0.6667, 0.1667, 0.372], ["C", 0.8333, 0.5, 0.372], ["C", 0.0, 0.8333, 0.372], ["C", 0.0, 0.3333, 0.372], ["H", 0.1667, 0.6667, 0.3481], ["H", 0.3333, 0.0, 0.3481], ["H", 0.1667, 0.1667, 0.3481], ["H", 0.3333, 0.5, 0.3481], ["H", 0.5, 0.8333, 0.3481], ["H", 0.5, 0.3333, 0.3481], ["H", 0.6667, 0.6667, 0.3481], ["H", 0.8333, 0.0, 0.3481], ["H", 0.6667, 0.1667, 0.3481], ["H", 0.8333, 0.5, 0.3481], ["H", 0.0, 0.8333, 0.3481], ["H", 0.0, 0.3333, 0.3481], ["Si", 0.0041, 0.5079, 0.9994], ["Si", 0.1715, 0.8406, 0.9995], ["Si", 0.9984, 0.0064, 0.0006], ["Si", 0.1658, 0.3357, 0.0006], ["Si", 0.3351, 0.6733, 0.0008], ["Si", 0.3275, 0.1717, 0.0022], ["Si", 0.4976, 0.5059, 0.9978], ["Si", 0.6718, 0.8438, 0.9998], ["Si", 0.5015, 0.0062, 0.0029], ["Si", 0.6654, 0.3372, 0.9973], ["Si", 0.832, 0.6708, 0.9985], ["Si", 0.8345, 0.1731, 0.0001], ["C", 0.1697, 0.6749, 0.0141], ["C", 0.3339, 0.0051, 0.0149], ["C", 0.1635, 0.1703, 0.0163], ["C", 0.334, 0.5059, 0.0133], ["C", 0.5017, 0.8375, 0.0144], ["C", 0.5003, 0.3402, 0.0126], ["C", 0.6658, 0.6711, 0.0125], ["C", 0.8336, 0.0054, 0.0153], ["C", 0.6674, 0.1732, 0.0138], ["C", 0.8328, 0.5041, 0.0123], ["C", 0.0016, 0.8371, 0.0122], ["C", 0.0003, 0.3398, 0.0145], ["Si", 0.167, 0.6679, 0.0562], ["Si", 0.3328, 0.0004, 0.0567], ["Si", 0.1656, 0.1672, 0.0569], ["Si", 0.3336, 0.5009, 0.0558], ["Si", 0.5006, 0.8338, 0.0565], ["Si", 0.5007, 0.3354, 0.0554], ["Si", 0.6664, 0.6671, 0.0554], ["Si", 0.8336, 0.0011, 0.0564], ["Si", 0.6673, 0.1685, 0.056], ["Si", 0.8328, 0.5003, 0.0551], ["Si", 0.0004, 0.8337, 0.0555], ["Si", 0.9998, 0.3341, 0.056], ["C", 0.1667, 0.5, 0.07], ["C", 0.3333, 0.8333, 0.07], ["C", 0.1667, 1.0, 0.07], ["C", 0.3333, 0.3333, 0.07], ["C", 0.5, 0.6667, 0.07], ["C", 0.5, 0.1667, 0.07], ["C", 0.6667, 0.5, 0.07], ["C", 0.8333, 0.8333, 0.07], ["C", 0.6667, 1.0, 0.07], ["C", 0.8333, 0.3333, 0.07], ["C", 0.0, 0.6667, 0.07], ["C", 0.0, 0.1667, 0.07], ["Si", 0.1667, 0.5, 0.1122], ["Si", 0.3333, 0.8333, 0.1122], ["Si", 0.1667, 1.0, 0.1122], ["Si", 0.3333, 0.3333, 0.1122], ["Si", 0.5, 0.6667, 0.1122], ["Si", 0.5, 0.1667, 0.1122], ["Si", 0.6667, 0.5, 0.1122], ["Si", 0.8333, 0.8333, 0.1122], ["Si", 0.6667, 1.0, 0.1122], ["Si", 0.8333, 0.3333, 0.1122], ["Si", 0.0, 0.6667, 0.1122], ["Si", 0.0, 0.1667, 0.1122], ["C", 0.1667, 0.6667, 0.1262], ["C", 0.3333, 0.0, 0.1262], ["C", 0.1667, 0.1667, 0.1262], ["C", 0.3333, 0.5, 0.1262], ["C", 0.5, 0.8333, 0.1262], ["C", 0.5, 0.3333, 0.1262], ["C", 0.6667, 0.6667, 0.1262], ["C", 0.8333, 0.0, 0.1262], ["C", 0.6667, 0.1667, 0.1262], ["C", 0.8333, 0.5, 0.1262], ["C", 0.0, 0.8333, 0.1262], ["C", 0.0, 0.3333, 0.1262], ["Si", 0.1667, 0.6667, 0.1682], ["Si", 0.3333, 0.0, 0.1682], ["Si", 0.1667, 0.1667, 0.1682], ["Si", 0.3333, 0.5, 0.1682], ["Si", 0.5, 0.8333, 0.1682], ["Si", 0.5, 0.3333, 0.1682], ["Si", 0.6667, 0.6667, 0.1682], ["Si", 0.8333, 0.0, 0.1682], ["Si", 0.6667, 0.1667, 0.1682], ["Si", 0.8333, 0.5, 0.1682], ["Si", 0.0, 0.8333, 0.1682], ["Si", 0.0, 0.3333, 0.1682], ["C", 1.0, 0.5, 0.1821], ["C", 0.1667, 0.8333, 0.1821], ["C", 0.0, 0.0, 0.1821], ["C", 0.1667, 0.3333, 0.1821], ["C", 0.3333, 0.6667, 0.1821], ["C", 0.3333, 0.1667, 0.1821], ["C", 0.5, 0.5, 0.1821], ["C", 0.6667, 0.8333, 0.1821], ["C", 0.5, 1.0, 0.1821], ["C", 0.6667, 0.3333, 0.1821], ["C", 0.8333, 0.6667, 0.1821], ["C", 0.8333, 0.1667, 0.1821], ["Si", 1.0, 0.5, 0.2243], ["Si", 0.1667, 0.8333, 0.2243], ["Si", 0.0, 0.0, 0.2243], ["Si", 0.1667, 0.3333, 0.2243], ["Si", 0.3333, 0.6667, 0.2243], ["Si", 0.3333, 0.1667, 0.2243], ["Si", 0.5, 0.5, 0.2243], ["Si", 0.6667, 0.8333, 0.2243], ["Si", 0.5, 1.0, 0.2243], ["Si", 0.6667, 0.3333, 0.2243], ["Si", 0.8333, 0.6667, 0.2243], ["Si", 0.8333, 0.1667, 0.2243], ["C", 0.1667, 0.6667, 0.2383], ["C", 0.3333, 0.0, 0.2383], ["C", 0.1667, 0.1667, 0.2383], ["C", 0.3333, 0.5, 0.2383], ["C", 0.5, 0.8333, 0.2383], ["C", 0.5, 0.3333, 0.2383], ["C", 0.6667, 0.6667, 0.2383], ["C", 0.8333, 0.0, 0.2383], ["C", 0.6667, 0.1667, 0.2383], ["C", 0.8333, 0.5, 0.2383], ["C", 0.0, 0.8333, 0.2383], ["C", 0.0, 0.3333, 0.2383], ["H", 0.1667, 0.6667, 0.2622], ["H", 0.3333, 0.0, 0.2622], ["H", 0.1667, 0.1667, 0.2622], ["H", 0.3333, 0.5, 0.2622], ["H", 0.5, 0.8333, 0.2622], ["H", 0.5, 0.3333, 0.2622], ["H", 0.6667, 0.6667, 0.2622], ["H", 0.8333, 0.0, 0.2622], ["H", 0.6667, 0.1667, 0.2622], ["H", 0.8333, 0.5, 0.2622], ["H", 0.0, 0.8333, 0.2622], ["H", 0.0, 0.3333, 0.2622], ["O", 0.0602, 0.482, 0.7513], ["O", 0.8237, 0.8052, 0.7519], ["O", 0.2996, 0.0191, 0.8121], ["Si", 0.1304, 0.9706, 0.7197], ["O", 0.6627, 0.5407, 0.8481], ["Si", 0.4837, 0.5226, 0.9247], ["N", 0.9274, 0.1853, 0.7399], ["O", 0.3688, 0.238, 0.7676], ["Si", 0.8261, 0.7155, 0.7235], ["Si", 0.8678, 0.1963, 0.8937], ["Al", 0.4783, 0.0772, 0.7219], ["N", 0.652, 0.6806, 0.9106], ["N", 0.6488, 0.7508, 0.8081], ["O", 0.1748, 0.4431, 0.858], ["N", 0.8105, 0.535, 0.9069], ["O", 0.383, 0.3909, 0.8431], ["O", 0.4852, 0.9964, 0.9656], ["Si", 0.1585, 0.1684, 0.95], ["N", 0.1347, 0.3955, 0.6997], ["Al", 0.0546, 0.7216, 0.6786], ["Si", 0.1746, 0.4755, 0.8958], ["Si", 0.0985, 0.2615, 0.7251], ["Al", 0.6587, 0.7761, 0.7655], ["Al", 0.7227, 0.3503, 0.725], ["N", 0.6797, 0.853, 0.6476], ["O", 0.1984, 0.3346, 0.6469], ["O", 0.3347, 0.5078, 0.9097], ["Si", 0.84, 0.0236, 0.9487], ["Al", 0.9179, 0.3092, 0.7672], ["Al", 0.7503, 0.4956, 0.7749], ["N", 0.8351, 0.1856, 0.6498], ["Si", 0.3131, 0.0666, 0.7742], ["O", 0.4315, 0.6769, 0.7], ["O", 0.4914, 0.5167, 0.9606], ["N", 0.4113, 0.4195, 0.6969], ["Si", 0.6975, 0.6245, 0.8136], ["O", 0.1042, 0.0209, 0.8609], ["N", 0.163, 0.3222, 0.963], ["O", 0.8483, 0.6807, 0.6469], ["N", 0.7082, 0.213, 0.8954], ["N", 0.5769, 0.4609, 0.7952], ["Al", 0.1649, 0.1673, 0.6657], ["N", 0.3401, 0.1732, 0.6518], ["N", 0.9777, 0.8159, 0.909], ["O", 0.5239, 0.4042, 0.9089], ["N", 0.6798, 0.875, 0.9617], ["O", 0.6712, 0.1567, 0.7214], ["Si", 0.3296, 0.741, 0.7188], ["Al", 0.6914, 0.6831, 0.6598], ["O", 0.9714, 0.2921, 0.8015], ["O", 0.5207, 0.2664, 0.7157], ["Si", 0.4574, 0.0328, 0.8288], ["O", 0.9775, 0.4869, 0.6465], ["N", 0.0302, 0.5177, 0.962], ["Al", 0.3278, 0.9961, 0.6637], ["N", 0.1693, 0.8405, 0.6497], ["O", 0.2906, 0.0057, 0.7039], ["O", 0.2371, 0.3438, 0.7491], ["Al", 0.9802, 0.6174, 0.8245], ["O", 0.77, 0.3446, 0.7651], ["O", 0.4863, 0.9806, 0.6501], ["Si", 0.0542, 0.4872, 0.712], ["Al", 0.3519, 0.0356, 0.9489], ["N", 0.3735, 0.949, 0.8627], ["Al", 0.511, 0.8574, 0.948], ["N", 0.9943, 0.8097, 0.7072], ["N", 0.8433, 0.1767, 0.9618], ["O", 0.6738, 0.9109, 0.858], ["O", 0.1604, 0.9771, 0.7562], ["O", 0.3041, 0.4999, 0.8004], ["O", 0.8224, 0.6744, 0.9621], ["Al", 0.0122, 0.3824, 0.8338], ["N", 0.5261, 0.5193, 0.6467], ["N", 0.6718, 0.3366, 0.652], ["Si", 0.8272, 0.6896, 0.9263], ["Al", 0.3558, 0.7719, 0.8784], ["Si", 0.4871, 0.9097, 0.7711], ["Al", 0.4035, 0.4384, 0.7746], ["Al", 0.7453, 0.2772, 0.8551], ["N", 0.1615, 0.6658, 0.7039], ["N", 0.4423, 0.0368, 0.7617], ["N", 0.878, 0.4147, 0.6992], ["N", 0.9875, 0.0309, 0.6505], ["O", 0.3477, 0.6997, 0.9627], ["N", 0.297, 0.1517, 0.9653], ["Si", 0.5681, 0.8178, 0.8306], ["Al", 0.1783, 0.6725, 0.9447], ["O", 0.1603, 0.1511, 0.9148], ["N", 0.019, 0.339, 0.9087], ["N", 0.5029, 0.8727, 0.9079], ["N", 0.1786, 0.6457, 0.9015], ["N", 0.418, 0.682, 0.8504], ["Si", 0.833, 0.3453, 0.6634], ["Al", 0.0289, 0.0008, 0.8958], ["O", 0.8829, 0.2182, 0.857], ["N", 0.6872, 0.6702, 0.6995], ["N", 0.9911, 0.02, 0.9624], ["N", 0.5075, 0.9219, 0.8105], ["Al", 0.6402, 0.3165, 0.9225], ["N", 0.515, 0.5938, 0.7508], ["Al", 0.557, 0.8775, 0.6764], ["O", 0.6581, 0.3322, 0.9612], ["Al", 0.668, 0.8611, 0.8952], ["O", 0.7781, 0.5468, 0.737], ["N", 0.8558, 0.6389, 0.8024], ["O", 0.446, 0.9043, 0.7048], ["Al", 0.5192, 0.0471, 0.8933], ["N", 0.8464, 0.0282, 0.9084], ["O", 0.2009, 0.8445, 0.9608], ["Al", 0.3, 0.4895, 0.6727], ["Al", 0.0095, 0.3444, 0.9496], ["Si", 0.8296, 0.025, 0.6626], ["N", 0.1546, 0.1427, 0.7091], ["Si", 0.5183, 0.5854, 0.714], ["Al", 0.6666, 0.5436, 0.8859], ["Si", 0.755, 0.0606, 0.7286], ["N", 0.7426, 0.9808, 0.6957], ["O", 0.4577, 0.1287, 0.9184], ["O", 0.3265, 0.6383, 0.6479], ["Al", 0.2067, 0.5809, 0.7783], ["Al", 0.5084, 0.3587, 0.667], ["Al", 0.3515, 0.2793, 0.7256], ["Si", 0.3334, 0.5094, 0.8373], ["N", 0.6447, 0.9375, 0.7557], ["Al", 0.0047, 0.6701, 0.8906], ["O", 0.8949, 0.4531, 0.8468], ["Al", 0.192, 0.9361, 0.8492], ["Al", 0.5225, 0.3609, 0.8301], ["N", 0.5685, 0.215, 0.8366], ["O", 0.0679, 0.7448, 0.8536], ["O", 0.1112, 0.579, 0.811], ["N", 0.34, 0.7426, 0.7574]]}, "structure_after_r2scan": {"lattice_angstrom": [[9.228, 5.328, 0.0], [-9.228, 5.328, 0.0], [0.0, 0.0, 44.901]], "sites_fractional": [["Si", 0.9969, 0.4985, 0.6102], ["Si", 0.1618, 0.827, 0.6123], ["Si", 0.9986, 0.0058, 0.6127], ["Si", 0.1726, 0.3363, 0.6096], ["Si", 0.338, 0.6673, 0.6111], ["Si", 0.3308, 0.1653, 0.612], ["Si", 0.504, 0.5031, 0.6089], ["Si", 0.6683, 0.8349, 0.6077], ["Si", 0.4988, 0.998, 0.6112], ["Si", 0.6653, 0.333, 0.6116], ["Si", 0.837, 0.6691, 0.6093], ["Si", 0.8318, 0.1681, 0.6101], ["C", 0.1668, 0.6634, 0.5977], ["C", 0.3317, 0.998, 0.5979], ["C", 0.1671, 0.1671, 0.5969], ["C", 0.3358, 0.5025, 0.5956], ["C", 0.4995, 0.8344, 0.5962], ["C", 0.4989, 0.3317, 0.5969], ["C", 0.6694, 0.6684, 0.5948], ["C", 0.8342, 0.0031, 0.5957], ["C", 0.6642, 0.1662, 0.5968], ["C", 0.8326, 0.4992, 0.5961], ["C", 0.0019, 0.8379, 0.5971], ["C", 0.0021, 0.3342, 0.5971], ["Si", 0.1665, 0.6657, 0.5549], ["Si", 0.3329, 0.9997, 0.5551], ["Si", 0.1666, 0.166, 0.5547], ["Si", 0.3336, 0.5006, 0.554], ["Si", 0.4994, 0.8337, 0.5542], ["Si", 0.4998, 0.3325, 0.5546], ["Si", 0.6673, 0.6669, 0.5536], ["Si", 0.834, 0.0008, 0.5541], ["Si", 0.6656, 0.1662, 0.5546], ["Si", 0.8329, 0.4996, 0.5543], ["Si", 0.0007, 0.835, 0.5549], ["Si", 0.0005, 0.3335, 0.5545], ["C", 0.1667, 0.5, 0.5404], ["C", 0.3333, 0.8333, 0.5404], ["C", 0.1667, 1.0, 0.5404], ["C", 0.3333, 0.3333, 0.5404], ["C", 0.5, 0.6667, 0.5404], ["C", 0.5, 0.1667, 0.5404], ["C", 0.6667, 0.5, 0.5404], ["C", 0.8333, 0.8333, 0.5404], ["C", 0.6667, 1.0, 0.5404], ["C", 0.8333, 0.3333, 0.5404], ["C", 0.0, 0.6667, 0.5404], ["C", 0.0, 0.1667, 0.5404], ["Si", 0.1667, 0.5, 0.4982], ["Si", 0.3333, 0.8333, 0.4982], ["Si", 0.1667, 1.0, 0.4982], ["Si", 0.3333, 0.3333, 0.4982], ["Si", 0.5, 0.6667, 0.4982], ["Si", 0.5, 0.1667, 0.4982], ["Si", 0.6667, 0.5, 0.4982], ["Si", 0.8333, 0.8333, 0.4982], ["Si", 0.6667, 1.0, 0.4982], ["Si", 0.8333, 0.3333, 0.4982], ["Si", 0.0, 0.6667, 0.4982], ["Si", 0.0, 0.1667, 0.4982], ["C", 0.1667, 0.6667, 0.4841], ["C", 0.3333, 0.0, 0.4841], ["C", 0.1667, 0.1667, 0.4841], ["C", 0.3333, 0.5, 0.4841], ["C", 0.5, 0.8333, 0.4841], ["C", 0.5, 0.3333, 0.4841], ["C", 0.6667, 0.6667, 0.4841], ["C", 0.8333, 0.0, 0.4841], ["C", 0.6667, 0.1667, 0.4841], ["C", 0.8333, 0.5, 0.4841], ["C", 0.0, 0.8333, 0.4841], ["C", 0.0, 0.3333, 0.4841], ["Si", 0.1667, 0.6667, 0.4421], ["Si", 0.3333, 0.0, 0.4421], ["Si", 0.1667, 0.1667, 0.4421], ["Si", 0.3333, 0.5, 0.4421], ["Si", 0.5, 0.8333, 0.4421], ["Si", 0.5, 0.3333, 0.4421], ["Si", 0.6667, 0.6667, 0.4421], ["Si", 0.8333, 0.0, 0.4421], ["Si", 0.6667, 0.1667, 0.4421], ["Si", 0.8333, 0.5, 0.4421], ["Si", 0.0, 0.8333, 0.4421], ["Si", 0.0, 0.3333, 0.4421], ["C", 1.0, 0.5, 0.4282], ["C", 0.1667, 0.8333, 0.4282], ["C", 0.0, 0.0, 0.4282], ["C", 0.1667, 0.3333, 0.4282], ["C", 0.3333, 0.6667, 0.4282], ["C", 0.3333, 0.1667, 0.4282], ["C", 0.5, 0.5, 0.4282], ["C", 0.6667, 0.8333, 0.4282], ["C", 0.5, 1.0, 0.4282], ["C", 0.6667, 0.3333, 0.4282], ["C", 0.8333, 0.6667, 0.4282], ["C", 0.8333, 0.1667, 0.4282], ["Si", 1.0, 0.5, 0.386], ["Si", 0.1667, 0.8333, 0.386], ["Si", 0.0, 0.0, 0.386], ["Si", 0.1667, 0.3333, 0.386], ["Si", 0.3333, 0.6667, 0.386], ["Si", 0.3333, 0.1667, 0.386], ["Si", 0.5, 0.5, 0.386], ["Si", 0.6667, 0.8333, 0.386], ["Si", 0.5, 1.0, 0.386], ["Si", 0.6667, 0.3333, 0.386], ["Si", 0.8333, 0.6667, 0.386], ["Si", 0.8333, 0.1667, 0.386], ["C", 0.1667, 0.6667, 0.372], ["C", 0.3333, 0.0, 0.372], ["C", 0.1667, 0.1667, 0.372], ["C", 0.3333, 0.5, 0.372], ["C", 0.5, 0.8333, 0.372], ["C", 0.5, 0.3333, 0.372], ["C", 0.6667, 0.6667, 0.372], ["C", 0.8333, 0.0, 0.372], ["C", 0.6667, 0.1667, 0.372], ["C", 0.8333, 0.5, 0.372], ["C", 0.0, 0.8333, 0.372], ["C", 0.0, 0.3333, 0.372], ["H", 0.1667, 0.6667, 0.3481], ["H", 0.3333, 0.0, 0.3481], ["H", 0.1667, 0.1667, 0.3481], ["H", 0.3333, 0.5, 0.3481], ["H", 0.5, 0.8333, 0.3481], ["H", 0.5, 0.3333, 0.3481], ["H", 0.6667, 0.6667, 0.3481], ["H", 0.8333, 0.0, 0.3481], ["H", 0.6667, 0.1667, 0.3481], ["H", 0.8333, 0.5, 0.3481], ["H", 0.0, 0.8333, 0.3481], ["H", 0.0, 0.3333, 0.3481], ["Si", 0.0022, 0.5003, 0.9991], ["Si", 0.1697, 0.833, 0.9994], ["Si", 0.9974, 0.9992, 0.0007], ["Si", 0.1655, 0.329, 0.0001], ["Si", 0.334, 0.6666, 0.001], ["Si", 0.3271, 0.1654, 0.0017], ["Si", 0.4971, 0.4991, 0.9981], ["Si", 0.6704, 0.8363, 0.0001], ["Si", 0.5004, 0.9997, 0.0025], ["Si", 0.6635, 0.3297, 0.9973], ["Si", 0.8305, 0.6634, 0.9986], ["Si", 0.8323, 0.1653, 0.9998], ["C", 0.168, 0.6681, 0.0139], ["C", 0.3331, 0.9992, 0.0145], ["C", 0.1634, 0.1646, 0.016], ["C", 0.333, 0.4998, 0.0132], ["C", 0.5007, 0.832, 0.0144], ["C", 0.4992, 0.3341, 0.0126], ["C", 0.6652, 0.6652, 0.0126], ["C", 0.8327, 0.9995, 0.0153], ["C", 0.6661, 0.1669, 0.0137], ["C", 0.8316, 0.4977, 0.0121], ["C", 0.0003, 0.8306, 0.0121], ["C", 0.9992, 0.3331, 0.0141], ["Si", 0.1667, 0.667, 0.0561], ["Si", 0.3327, 0.9995, 0.0565], ["Si", 0.1655, 0.1664, 0.0568], ["Si", 0.3333, 0.4998, 0.0558], ["Si", 0.5004, 0.8329, 0.0565], ["Si", 0.5004, 0.3342, 0.0554], ["Si", 0.6662, 0.666, 0.0555], ["Si", 0.8334, 0.0002, 0.0565], ["Si", 0.6671, 0.1674, 0.0559], ["Si", 0.8325, 0.499, 0.0551], ["Si", 0.0003, 0.8326, 0.0555], ["Si", 0.9996, 0.3329, 0.0558], ["C", 0.1667, 0.5, 0.07], ["C", 0.3333, 0.8333, 0.07], ["C", 0.1667, 1.0, 0.07], ["C", 0.3333, 0.3333, 0.07], ["C", 0.5, 0.6667, 0.07], ["C", 0.5, 0.1667, 0.07], ["C", 0.6667, 0.5, 0.07], ["C", 0.8333, 0.8333, 0.07], ["C", 0.6667, 1.0, 0.07], ["C", 0.8333, 0.3333, 0.07], ["C", 0.0, 0.6667, 0.07], ["C", 0.0, 0.1667, 0.07], ["Si", 0.1667, 0.5, 0.1122], ["Si", 0.3333, 0.8333, 0.1122], ["Si", 0.1667, 1.0, 0.1122], ["Si", 0.3333, 0.3333, 0.1122], ["Si", 0.5, 0.6667, 0.1122], ["Si", 0.5, 0.1667, 0.1122], ["Si", 0.6667, 0.5, 0.1122], ["Si", 0.8333, 0.8333, 0.1122], ["Si", 0.6667, 1.0, 0.1122], ["Si", 0.8333, 0.3333, 0.1122], ["Si", 0.0, 0.6667, 0.1122], ["Si", 0.0, 0.1667, 0.1122], ["C", 0.1667, 0.6667, 0.1262], ["C", 0.3333, 0.0, 0.1262], ["C", 0.1667, 0.1667, 0.1262], ["C", 0.3333, 0.5, 0.1262], ["C", 0.5, 0.8333, 0.1262], ["C", 0.5, 0.3333, 0.1262], ["C", 0.6667, 0.6667, 0.1262], ["C", 0.8333, 0.0, 0.1262], ["C", 0.6667, 0.1667, 0.1262], ["C", 0.8333, 0.5, 0.1262], ["C", 0.0, 0.8333, 0.1262], ["C", 0.0, 0.3333, 0.1262], ["Si", 0.1667, 0.6667, 0.1682], ["Si", 0.3333, 0.0, 0.1682], ["Si", 0.1667, 0.1667, 0.1682], ["Si", 0.3333, 0.5, 0.1682], ["Si", 0.5, 0.8333, 0.1682], ["Si", 0.5, 0.3333, 0.1682], ["Si", 0.6667, 0.6667, 0.1682], ["Si", 0.8333, 0.0, 0.1682], ["Si", 0.6667, 0.1667, 0.1682], ["Si", 0.8333, 0.5, 0.1682], ["Si", 0.0, 0.8333, 0.1682], ["Si", 0.0, 0.3333, 0.1682], ["C", 1.0, 0.5, 0.1821], ["C", 0.1667, 0.8333, 0.1821], ["C", 0.0, 0.0, 0.1821], ["C", 0.1667, 0.3333, 0.1821], ["C", 0.3333, 0.6667, 0.1821], ["C", 0.3333, 0.1667, 0.1821], ["C", 0.5, 0.5, 0.1821], ["C", 0.6667, 0.8333, 0.1821], ["C", 0.5, 1.0, 0.1821], ["C", 0.6667, 0.3333, 0.1821], ["C", 0.8333, 0.6667, 0.1821], ["C", 0.8333, 0.1667, 0.1821], ["Si", 1.0, 0.5, 0.2243], ["Si", 0.1667, 0.8333, 0.2243], ["Si", 0.0, 0.0, 0.2243], ["Si", 0.1667, 0.3333, 0.2243], ["Si", 0.3333, 0.6667, 0.2243], ["Si", 0.3333, 0.1667, 0.2243], ["Si", 0.5, 0.5, 0.2243], ["Si", 0.6667, 0.8333, 0.2243], ["Si", 0.5, 1.0, 0.2243], ["Si", 0.6667, 0.3333, 0.2243], ["Si", 0.8333, 0.6667, 0.2243], ["Si", 0.8333, 0.1667, 0.2243], ["C", 0.1667, 0.6667, 0.2383], ["C", 0.3333, 0.0, 0.2383], ["C", 0.1667, 0.1667, 0.2383], ["C", 0.3333, 0.5, 0.2383], ["C", 0.5, 0.8333, 0.2383], ["C", 0.5, 0.3333, 0.2383], ["C", 0.6667, 0.6667, 0.2383], ["C", 0.8333, 0.0, 0.2383], ["C", 0.6667, 0.1667, 0.2383], ["C", 0.8333, 0.5, 0.2383], ["C", 0.0, 0.8333, 0.2383], ["C", 0.0, 0.3333, 0.2383], ["H", 0.1667, 0.6667, 0.2622], ["H", 0.3333, 0.0, 0.2622], ["H", 0.1667, 0.1667, 0.2622], ["H", 0.3333, 0.5, 0.2622], ["H", 0.5, 0.8333, 0.2622], ["H", 0.5, 0.3333, 0.2622], ["H", 0.6667, 0.6667, 0.2622], ["H", 0.8333, 0.0, 0.2622], ["H", 0.6667, 0.1667, 0.2622], ["H", 0.8333, 0.5, 0.2622], ["H", 0.0, 0.8333, 0.2622], ["H", 0.0, 0.3333, 0.2622], ["O", 0.0484, 0.4219, 0.7496], ["O", 0.8173, 0.7597, 0.7512], ["O", 0.2889, 0.9731, 0.8123], ["Si", 0.12, 0.9186, 0.72], ["O", 0.6507, 0.4956, 0.849], ["Si", 0.4814, 0.5023, 0.9251], ["N", 0.907, 0.1199, 0.7447], ["O", 0.3499, 0.184, 0.7679], ["Si", 0.819, 0.6652, 0.7234], ["Si", 0.8621, 0.1715, 0.8944], ["Al", 0.4652, 0.0256, 0.7225], ["N", 0.6494, 0.6569, 0.9104], ["N", 0.6368, 0.7031, 0.8084], ["O", 0.1666, 0.4111, 0.8587], ["N", 0.8061, 0.5102, 0.9073], ["O", 0.3703, 0.3486, 0.8447], ["O", 0.4834, 0.9851, 0.9651], ["Si", 0.1562, 0.1561, 0.9497], ["N", 0.09, 0.2971, 0.6993], ["Al", 0.0593, 0.6739, 0.6771], ["Si", 0.1697, 0.4501, 0.8963], ["Si", 0.0768, 0.1951, 0.7297], ["Al", 0.6513, 0.7258, 0.7655], ["Al", 0.7098, 0.2995, 0.7262], ["N", 0.6788, 0.8427, 0.6462], ["O", 0.2037, 0.3491, 0.6464], ["O", 0.3311, 0.4835, 0.9099], ["Si", 0.8369, 0.0085, 0.949], ["Al", 0.9042, 0.2571, 0.7687], ["Al", 0.7341, 0.4448, 0.7755], ["N", 0.822, 0.1713, 0.6489], ["Si", 0.2989, 0.0143, 0.7743], ["O", 0.4132, 0.613, 0.7009], ["O", 0.4885, 0.5032, 0.9609], ["N", 0.4044, 0.373, 0.6965], ["Si", 0.6829, 0.575, 0.8142], ["O", 0.1041, 0.9912, 0.8612], ["N", 0.1595, 0.3099, 0.9624], ["O", 0.8357, 0.6718, 0.6454], ["N", 0.7018, 0.1871, 0.8956], ["N", 0.5614, 0.4096, 0.7964], ["Al", 0.1468, 0.1869, 0.6721], ["N", 0.3291, 0.1622, 0.6514], ["N", 0.9749, 0.7904, 0.9086], ["O", 0.5193, 0.381, 0.91], ["N", 0.6775, 0.862, 0.9619], ["O", 0.6578, 0.1068, 0.724], ["Si", 0.3192, 0.6854, 0.7179], ["Al", 0.6886, 0.6747, 0.6611], ["O", 0.9719, 0.2542, 0.8024], ["O", 0.5098, 0.216, 0.7185], ["Si", 0.4481, 0.9876, 0.8285], ["O", 0.9698, 0.4831, 0.6479], ["N", 0.0273, 0.5046, 0.9616], ["Al", 0.3122, 0.9841, 0.6631], ["N", 0.1637, 0.8167, 0.6499], ["O", 0.2836, 0.9648, 0.7037], ["O", 0.2256, 0.3013, 0.7501], ["Al", 0.9708, 0.5797, 0.8236], ["O", 0.7609, 0.2979, 0.7665], ["O", 0.4803, 0.9763, 0.6496], ["Si", 0.0403, 0.4194, 0.7103], ["Al", 0.3468, 0.0209, 0.9487], ["N", 0.3642, 0.9106, 0.8627], ["Al", 0.5093, 0.8443, 0.9483], ["N", 0.9893, 0.7533, 0.7071], ["N", 0.84, 0.1628, 0.9614], ["O", 0.668, 0.8734, 0.8576], ["O", 0.1473, 0.9169, 0.7565], ["O", 0.2946, 0.4566, 0.8015], ["O", 0.8195, 0.6597, 0.9621], ["Al", 0.0056, 0.348, 0.8341], ["N", 0.5153, 0.5104, 0.647], ["N", 0.6669, 0.3287, 0.6508], ["Si", 0.8241, 0.6667, 0.9264], ["Al", 0.3539, 0.7399, 0.8788], ["Si", 0.4687, 0.8526, 0.771], ["Al", 0.3897, 0.3879, 0.7756], ["Al", 0.7372, 0.242, 0.8548], ["N", 0.1551, 0.5979, 0.7008], ["N", 0.4258, 0.9811, 0.7621], ["N", 0.8642, 0.367, 0.6995], ["N", 0.9889, 0.0384, 0.6507], ["O", 0.3455, 0.6884, 0.9628], ["N", 0.2957, 0.1412, 0.9646], ["Si", 0.5608, 0.7752, 0.8308], ["Al", 0.1766, 0.6584, 0.9448], ["O", 0.1549, 0.1328, 0.9145], ["N", 0.0117, 0.3172, 0.9088], ["N", 0.5007, 0.8491, 0.9078], ["N", 0.1753, 0.6208, 0.9018], ["N", 0.412, 0.643, 0.8513], ["Si", 0.8203, 0.3254, 0.6632], ["Al", 0.0297, 0.9771, 0.896], ["O", 0.8756, 0.1852, 0.8576], ["N", 0.6789, 0.6288, 0.6998], ["N", 0.9896, 0.0091, 0.9624], ["N", 0.495, 0.8737, 0.8105], ["Al", 0.6371, 0.2939, 0.9227], ["N", 0.5082, 0.5417, 0.7518], ["Al", 0.5408, 0.8587, 0.6713], ["O", 0.6525, 0.3159, 0.9612], ["Al", 0.6655, 0.837, 0.8955], ["O", 0.7624, 0.4953, 0.7373], ["N", 0.8399, 0.5922, 0.8019], ["O", 0.4317, 0.8506, 0.7039], ["Al", 0.5103, 0.0208, 0.8928], ["N", 0.8414, 0.0055, 0.9088], ["O", 0.1986, 0.8326, 0.9604], ["Al", 0.3512, 0.5004, 0.666], ["Al", 0.0045, 0.3304, 0.9496], ["Si", 0.8234, 0.0137, 0.6627], ["N", 0.1417, 0.0894, 0.7125], ["Si", 0.5104, 0.5345, 0.7151], ["Al", 0.6607, 0.5162, 0.8864], ["Si", 0.7384, 0.0076, 0.7299], ["N", 0.7297, 0.9505, 0.6945], ["O", 0.4486, 0.1042, 0.9172], ["O", 0.3659, 0.666, 0.6478], ["Al", 0.1906, 0.5258, 0.7776], ["Al", 0.5008, 0.3377, 0.6649], ["Al", 0.3419, 0.2291, 0.7254], ["Si", 0.3252, 0.4701, 0.8383], ["N", 0.624, 0.8772, 0.755], ["Al", 0.9986, 0.6413, 0.8907], ["O", 0.8853, 0.4162, 0.846], ["Al", 0.1844, 0.8995, 0.8492], ["Al", 0.5059, 0.3128, 0.8316], ["N", 0.559, 0.1701, 0.8366], ["O", 0.0562, 0.7085, 0.8529], ["O", 0.099, 0.5374, 0.8099], ["N", 0.3233, 0.6873, 0.7566]]}, "definitions": "The barrier for holes is the channel's valence edge less the insulator's, and that for electrons is the insulator's conduction edge less the channel's. By our own rule, the glass's valence edge passes over one filled level for every 20 anions, which in oxides usually puts it 0.2 to 0.7 eV under the highest, and with nitrogen can put it further. Its conduction edge passes over up to as many empty levels that are spread over fewer than ten atoms.", "run_times": ["r²SCAN and HSE06 on the channel's crystal (8 atoms): 8 s on 16 vCPUs (Intel Xeon).", "melt, quench and vibrations of the glass with PET-MAD, 6 runs (130 atoms): 3,363 to 4,250 s each on 4 vCPUs (AMD EPYC).", "r²SCAN relaxation of the glass in the DFT code, 6 runs (130 atoms): 141 to 482 s each on 16 vCPUs (AMD EPYC, Intel Xeon).", "levels of the glass in the DFT code, once with HSE06 and twice with dielectric-dependent PBE0, 6 runs (130 atoms): 267 to 592 s each on 16 vCPUs (Intel Xeon).", "melt and quench of the insulator on the channel with PET-MAD, 10 runs (300 atoms): 1,216 to 1,930 s each on 16 vCPUs (AMD EPYC, Intel Xeon).", "r²SCAN relaxation of the stack in the DFT code, 10 runs (396 atoms): 212 to 589 s each on 16 vCPUs (Intel Xeon)."]}